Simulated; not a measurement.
{"formula": "Bi2Fe4O9", "space_group": "Pbam", "property": "relaxed structure and ground state", "method": {"name": "AM05", "program": "VASP 6.6.1", "in_general": "The crystal is relaxed with density functional theory in VASP, a plane-wave PAW code, using AM05, a GGA functional, with spin. DFT starts from a learned potential's guess (PET-MAD or PET-OMat) where that lies near the starting structure, and from the starting structure too where the guess goes far. A few collinear magnetic orders are tried wherever a moment survives, and the relaxation keeps the starting symmetry unless such an order lowers it. All this is at 0 K, for perfectly ordered crystals, without zero-point energy, spin–orbit coupling, a Hubbard U or long-range dispersion forces. VASP gives the energies, forces and stresses, and our own optimiser moves the atoms and the cell, with the stress corrected for the finite cutoff.", "caveats": ["Spin–orbit coupling, which is left out, may narrow or close this gap. In our tests on 266 insulators with bismuth, pooled over methods from PBE and r²SCAN to hybrids and G₀W₀, it took 0.45 eV off the gap in the median, and up to 1.7."]}, "caution": "Some of these results are doubtful; see the notes after them.", "values": {"volume_Å3_per_atom": 13.35, "density_g_per_cm3": 6.51, "band_gap_eV": 0.49, "least_direct_gap_eV": 0.5, "magnetic_order": "antiferromagnetic", "net_spin_moment_μB_per_formula_unit": 0.0, "largest_atomic_spin_moment_μB": 3.39}, "structure": {"cell": {"a": 7.967, "b": 8.451, "c": 5.947}, "sites": [["Bi", "4g", 0.1802, 0.3243, 0], ["Fe", "4e", 0, 0, 0.2621], ["Fe", "4h", 0.1507, 0.6623, 0.5], ["O", "2d", 0, 0.5, 0.5], ["O", "4g", 0.1529, 0.0668, 0], ["O", "4h", 0.138, 0.0907, 0.5], ["O", "8i", 0.1248, 0.7952, 0.247]], "relaxed_in": "AM05", "starting_structure": "a measured one from the Crystallography Open Database", "before_relaxation": {"space_group": "Pbam", "cell": {"a": 7.905, "b": 8.428, "c": 6.005}, "sites": [["Bi", "4g", 0.1761, 0.3285, 0], ["Fe", "4e", 0, 0, 0.257], ["Fe", "4h", 0.149, 0.666, 0.5], ["O", "2d", 0, 0.5, 0.5], ["O", "4g", 0.143, 0.085, 0], ["O", "4h", 0.137, 0.082, 0.5], ["O", "8i", 0.127, 0.802, 0.243]]}}, "measured": ["Measured at an unlisted temperature: a = 7.905 Å, b = 8.428 Å and c = 6.005 Å (Niizeki and Wachi, Zeitschrift für Kristallographie 127, 173, 1968; COD 9008148). The relaxed volume is 0.1% larger. In the measured cell, the relaxed fractional coordinates put every atom within 0.18 Å of its measured place."], "notes_on_the_results": {"notes": ["Relaxed Bi₂Fe₄O₉: space group Pbam, 30 atoms in the primitive cell, 13.35 Å³ per atom, 6.51 g/cm³", "Neighbours: Bi has 6 O (4 at 2.15 to 2.44 and 2 at 3.01 Å) [4 more O at 3.59 to 3.62 Å]. Fe1 has 6 O (2 at 1.95, 2 at 2.00 and 2 at 2.06 Å) [FeO₆ octahedron, angles 81 to 96°]. Fe2 has 4 O (1 at 1.79, 1 at 1.82 and 2 at 1.89 Å) [FeO₄ tetrahedron, angles 106 to 112°]. O1 has 2 Fe at 1.82 Å (180° apart). O2 has 2 Fe at 2.06 Å and 2 Bi at 2.19 and 2.44 Å. O3 has 3 Fe (1 at 1.79 and 2 at 1.95 Å). O4 has 2 Fe at 1.89 and 2.00 Å and 2 Bi at 2.15 and 3.01 Å. The shortest Fe–Fe distance is 2.83 Å and Bi–Fe 3.34 Å.", "DFT ends in this structure both from the starting structure and from a learned potential's guess.", "Elemental O couldn't be calculated in AM05, so there is no formation energy.", "Magnetism: antiferromagnetic, with no net moment. Spins are parallel out to 2.83 Å, and opposed in all of the Fe1–Fe1 pairs at 3.12 Å and in all of the Fe1–Fe2 pairs at 3.41 Å. The spins form alternating (001) layers, 1.4 to 3.1 Å apart. The pairs that O bridges at over 140° are Fe–O–Fe at 3.65 Å (180°), all parallel. The moments within atomic spheres, whose radii are about 0.4 of each atom's shortest bond and so grow with it, are Fe1 ±3.39, Fe2 ±3.16, O1 ±0.33, O4 ±0.05 μB.", "This is the lowest state found from 26 collinear starts. On the structure relaxed from parallel spins, rougher runs with fewer k-points give the states these energies in meV per Fe, by the share of pairs that are opposed: this order (none of Fe1–Fe1 at 2.82 Å, all at 3.11 Å, all of Fe1–Fe2 at 3.41 Å and none of Fe2–Fe2 at 3.64 Å), −14.3; none of Fe1–Fe1 at 2.82 Å, none at 3.11 Å, all of Fe1–Fe2 at 3.41 Å and none of Fe2–Fe2 at 3.64 Å, 0; all of Fe1–Fe1 at 2.82 Å, all at 3.11 Å, half of Fe1–Fe2 at 3.41 Å, all of Fe2–Fe2 at 3.64 Å and none at 4.26 Å, +50. With each relaxed and with the full k-points, this state lies 16.6 meV per Fe below the state that parallel spins led to. Some spins of a parallel start turned over by themselves, so there is no relaxed parallel state to compare with. The list leaves out further states, from +50 up.", "By our own fit to the orders' energies, the couplings compete. So a non-collinear order, which this search leaves out, may be lower.", "Band gap (AM05): 0.49 eV, indirect. The least direct gap is 0.50 eV. That is in the zone of the magnetic cell, which is twice as large as the crystal's primitive cell and folds its bands. Spin–orbit coupling, which is left out, may narrow or close this gap. In our tests on 266 insulators with bismuth, pooled over methods from PBE and r²SCAN to hybrids and G₀W₀, it took 0.45 eV off the gap in the median, and up to 1.7."], "on_the_method": {"caveats": ["By our own fit to the orders' energies, the couplings compete. So a non-collinear order, which this search leaves out, may be lower."]}}, "run_times": {"this_calculation": ["The learned potential PET-OMat, first guess at the structure, which DFT may not use (30 atoms): 10 s on 4 vCPUs (AMD EPYC).", "VASP, AM05 single point, 86 runs: from 2.2 min (30 atoms, 24 k-points, light settings) to 6.9 h (60 atoms, 24 k-points, spin-polarised, light settings) on 32 vCPUs, summing to 33 h.", "The learned potential PET-OMat, finite-difference Hessian to precondition DFT's relaxation, 13 runs: from 10 s (30 atoms) to 21 s (60 atoms) on 4 vCPUs, summing to 2.9 min.", "VASP, AM05 relaxation, 13 runs (spin-polarised): from 23 min (30 atoms, 54 k-points, 3 steps) to 5.5 h (60 atoms, 30 k-points, 10 steps) on 32 vCPUs, summing to 25 h.", "VASP, AM05 single point with band energies (60 atoms, 24 k-points, bands at 93 k-points, spin-polarised): 7.8 h on 32 vCPUs (AMD EPYC).", "Together these used 2103 vCPU-hours."]}}